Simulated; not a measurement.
{"formula": "Rb2NaInSb2", "space_group": "Ibam", "property": "band gap", "method": {"name": "HSE06, without phonons or spin–orbit coupling, but for the values that name the coupling", "program": "dft", "known_error": "In our tests on 150 semiconductors to which it gave 1 to 4 eV, HSE06 missed the measured gap by 0.3 eV on average, and was up to about 1 eV too narrow in ionic ones."}, "notes": ["HSE06's band edges were sought on its k-mesh, at points where the ground state's bands lie at or near their edges, and where its own levels pointed to a narrower gap. So a place that symmetry doesn't fix is usually taken from those bands, and is only rough.", "The change that spin–orbit coupling makes to the gap is from HSE06 made self-consistent with it.", "In our tests on 16 gaps under 4 eV, HSE06 with the coupling was 0.2 eV narrower than measured on average, and it can be 1 eV narrower in an ionic crystal.", "Coordinates of k are in the reciprocal axes of the conventional cell."], "values": {"band_gap_eV": 1.33, "gap_type": "indirect, but nearly direct", "valence_top_at": "zone-boundary point k = (0, 1, 0)", "conduction_bottom_at": "near k = (0, 1, 0.17)", "least_direct_gap_eV": 1.35, "least_direct_gap_at": "zone-boundary point k = (0, 1, 0)", "band_gap_with_spin_orbit_eV": 1.15, "least_direct_gap_with_spin_orbit_eV": 1.18}, "structure": {"cell": {"a": 7.223, "b": 16.509, "c": 7.247}, "sites": [["Rb", "8j", 0.2365, 0.171, 0], ["Na", "4a", 0, 0, 0.25], ["In", "4b", 0.5, 0, 0.25], ["Sb", "8j", 0.2201, 0.4003, 0]], "relaxed_in": "r²SCAN+rVV10", "starting_structure": "a calculated one, made by putting other elements into a structure from the Materials Project or the Crystallography Open Database and relaxing it with the learned potential PET-OMat"}, "ground_state": {"method": "r²SCAN+rVV10", "program": "dft", "energy_above_hull_meV_per_atom": 0, "band_gap_eV": 1.03, "band_gap_with_spin_orbit_eV": 0.89, "magnetic_order": "none"}, "notes_on_the_results": {"notes": ["At their nearest, the two edges' k-points lie 0.15 Å⁻¹ apart."]}, "run_times": {"this_property": ["HSE06 single point with band energies, 2 runs (12 atoms): 12 s (9 k-points, bands at 3 k-points) and 29 s (32 k-points, bands at 5 k-points) on 16 vCPUs (Intel Xeon).", "HSE06+SOC single point with band energies (12 atoms, 9 k-points, bands at 3 k-points): 61 s on 32 vCPUs (Intel Xeon).", "Together these used 43 vCPU-minutes."]}}